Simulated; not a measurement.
{"formula": "LiPuO2(PO4)", "space_group": "P-1", "property": "magnetic ground state among collinear orders", "method": {"name": "r²SCAN", "program": "dft", "known_error": "On compounds of Ce, Yb and the actinides in our tests, it told rightly whether a magnet has a net moment or is an antiferromagnet in 29 of 41, and gave moments to 30 of 43 that have no magnetic order."}, "notes": ["The moments are spins alone, and a site's is that within a sphere whose radius is about 0.4 of its atom's shortest bond.", "A label such as Pu1 counts that element's sites, in the structure's order.", "The values with spin–orbit coupling rest on a further run, with no atom moved and the spins started along c. All the others leave it out. A small change in an actinide's spin doesn't show that the coupling matters little.", "A partly filled 5f shell has several states in r²SCAN, and a calculation can end in one that is up to 0.1 eV per atom above the lowest, with another gap and another ranking of the magnetic orders.", "The moments on plutonium are the spins alone, without the orbital moment, which opposes the spin and is usually as large or larger. The real moments on plutonium, and their order, may be quite different, or they may vanish.", "r²SCAN puts the filled 5f levels of plutonium too high and the empty ones too low, so the real gap may be much wider than r²SCAN's, as it was by 1.5 to 2 eV in our tests of three dioxides.", "With spin–orbit coupling a gap in r²SCAN is usually too narrow, so it needn't be nearer the real one than the gap without."], "caution": "Some of these results are doubtful; see the notes after them.", "values": {"magnetic_order": "ferromagnetic", "kind_of_order_is_decided_in_this_method": false, "net_moment_μB_per_formula_unit": 2.0, "magnetisation_T": 0.2, "site_moments_μB": {"Pu1": 1.63, "Pu2": 1.65, "O1": -0.1, "O2": -0.09}, "with_spin_orbit": {"sizes_of_spin_moments_μB": {"Pu": 1.5}, "net_spin_moment_μB_per_formula_unit": 1.86}, "without_it_on_the_same_k_points": {"sizes_of_spin_moments_μB": {"Pu": 1.64}, "net_spin_moment_μB_per_formula_unit": 2.0}, "list_of_orders": [{"order": "spins opposed in none of the Pu1–Pu1 pairs at 4.93 Å, all at 5.07 Å and all of the Pu1–Pu2 pairs at 5.55 Å", "energy_meV_per_magnetic_atom": -0.2}, {"order": "spins opposed in all of the Pu1–Pu1 pairs at 4.93 Å, none at 5.07 Å and all of the Pu1–Pu2 pairs at 5.55 Å", "energy_meV_per_magnetic_atom": -0.1}, {"order": "spins opposed in none of the Pu1–Pu1 pairs at 4.93 Å, none at 5.07 Å and half of the Pu1–Pu2 pairs at 5.55 Å", "energy_meV_per_magnetic_atom": -0.1}, {"order": "parallel spins", "energy_meV_per_magnetic_atom": 0}]}, "structure": {"cell": {"a": 4.931, "b": 5.07, "c": 9.942, "alpha": 89.99, "beta": 82.65, "gamma": 74.74}, "sites": [["Li", "2i", 0.0631, 0.5475, 0.2288], ["Pu", "1a", 0, 0, 0], ["Pu", "1h", 0.5, 0.5, 0.5], ["P", "2i", 0.4289, 0.9719, 0.2557], ["O", "2i", 0.1695, 0.532, 0.5972], ["O", "2i", 0.2316, 0.6759, 0.0083], ["O", "2i", 0.2217, 0.1466, 0.1649], ["O", "2i", 0.2769, 0.1476, 0.8279], ["O", "2i", 0.3107, 0.7356, 0.3136], ["O", "2i", 0.4521, 0.1527, 0.3738]], "relaxed_in": "r²SCAN", "starting_structure": "a guess, made by putting other elements into another crystal's structure, and relaxing or resizing it with learned potentials"}, "ground_state": {"method": "r²SCAN", "program": "dft", "energy_above_hull_meV_per_atom": 0}, "notes_on_the_results": {"notes": ["By their coarse meshes of k-points, the list's energies can be several meV off.", "The lowest orders that were compared lie within 1 meV per magnetic atom of each other, so in this method the crystal would order only below about 10 K, if at all, unless other pairs of spins couple more strongly.", "The magnetic order is undecided, since the lowest states are too close to rank with confidence. One of them has opposed spins and no net moment, and the values are for another.", "No state is clearly lower than this one, of those found from 13 collinear starts. The list's distances and energies, per Pu, are from rougher runs with fewer k-points, on the structure relaxed from parallel spins. With the full k-points, and relaxed only where that promised a gain, the best other state lies 0.1 meV per Pu lower. That is so slight that parallel spins are shown by convention. The gap depends on the order: in r²SCAN and on the same k-points, another state, with opposed spins and no net moment, has a gap that is 0.12 eV wider. The list leaves out further states, from 0.0 up."]}}